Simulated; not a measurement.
{"formula": "CaMn(PO4)2", "space_group": "P-3", "property": "magnetocrystalline anisotropy and orbital moments", "method": {"name": "r²SCAN with spin–orbit coupling, in the projected form, by second variation", "program": "dft", "known_error": "On insulators with first-row d³ or high-spin d⁵ ions in our tests, it missed the measured anisotropy by up to 0.35 meV per magnetic atom. On eight of those in the DFT code, second variation missed by up to 0.13 meV, which was half of that crystal's measured value, and gave the wrong sign for one with a tiny anisotropy. r²SCAN has no unique form for spins that can tilt. On 60 random magnets with small cells, in the DFT code but with older PAW data and coarser k-meshes, the spin–orbit part in its multicollinear form, which we trust less, differed from the projected form's by a median of 21%, and had the other sign for 6. In the projected form, second variation came within 10% of self-consistent runs for 56 of the 58 of those that had both."}, "notes": ["These values belong to the calculated collinear order, which may well not be the real one, and another order would have others.", "The anisotropy is for 0 K, and includes the dipolar energy. We haven't tested the orbital moments against measurements.", "The remaining notes are on the crystal's structure and ground state.", "In our tests on oxides, the gap in r²SCAN with a U missed measured ones by 0.5 eV on average, and was about as often too wide as too narrow.", "r²SCAN+U can choose the wrong magnetic order, or give one to a crystal that really has none."], "caution": "Some of these results are doubtful; see the notes after them.", "values": {"anisotropy_constant_MJ_per_m3": 0.0024, "anisotropy_energy_meV_per_magnetic_atom": 0.002, "easy_axis": "c", "direction_is_clear_of_the_known_error": false, "spin_magnetisation_T": 0.26, "orbital_moments_μB": {"spins along c": {"Mn": -0.015}, "spins along a": {"Mn": -0.016}}}, "structure": {"cell": {"a": 4.737, "c": 6.89}, "sites": [["Ca", "1a", 0, 0, 0], ["Mn", "1b", 0, 0, 0.5], ["P", "2d", "1/3", "2/3", 0.2615], ["O", "2d", "1/3", "2/3", 0.0428], ["O", "6g", 0.0513, 0.3343, 0.3316]], "relaxed_in": "r²SCAN+U (U = 1.7 eV on Mn)", "starting_structure": "a calculated one from the Alexandria database"}, "ground_state": {"method": "r²SCAN+U", "program": "dft", "energy_above_hull_meV_per_atom": 45, "magnetic_order": "ferromagnetic", "kind_of_order_is_decided_in_this_method": false}, "notes_on_the_results": {"notes": ["Spin–orbit coupling is added to the collinear state by second variation. In r²SCAN the spin moments within atomic spheres are Mn 2.49 μB. This calculation leaves out the U, so its moments and gap differ from the ground state's. Without spin–orbit coupling, and on a rough k-mesh, the gap is about 2.4 eV.", "The easy axis comes out as c. Spins at right angles to it, along a, cost 0.0020 meV per magnetic atom more, so K = 0.0024 MJ/m³. K is less than semilocal functionals usually miss by in an insulator, so which direction is easier isn't settled.", "In meV per magnetic atom, the energy along a less that along c is made of +0.0135 from spin–orbit coupling in second variation and −0.0115 from the dipolar fields between the atoms (without a sample's shape). Half the change in each element's spin–orbit energy is Ca −0.0003, Mn +0.0069, P +0.0014, O +0.0058. That splits what two elements cause together equally between them, and would add up to the first part if second order were exact.", "Orbital moments are means over a site's atoms, projected on orthogonalised (Löwdin) atomic orbitals, in second variation, and positive where parallel to the atom's spin.", "The anisotropy field 2|K|/M would be 0.0234 T and the hardness 0.21, but no field, magnetic hardness or energy product is given as a value, since K's sign isn't settled.", "The dipolar part is summed over the spin density of the run without spin–orbit coupling. It leaves out each atom's field on itself, taking an atom to be all the points that lie nearest to it. With touching spheres as the atoms, it would be −0.0155 meV per magnetic atom, in place of −0.0115.", "In its projected form, r²SCAN sees the spin density only along the direction that is being tested, so a tilt of the spins away from that direction has no exchange field.", "The finest k-mesh has 648 points, with a smearing of 0.05 eV. The directions are compared by their free energies at that smearing. The PAW data and the cutoff, of 594 eV, are the defaults of the DFT code.", "The remaining notes are on the crystal's structure and ground state.", "The crystal lies 45 meV per atom above another structure of this formula, one from OQMD in space group C2/m.", "The magnetic order is undecided, since the lowest states are too close to rank with confidence.", "The gap depends on the order: in r²SCAN+U and on the same k-points, another state, with opposed spins and no net moment, has a gap that is 0.06 eV wider."]}, "run_times": {"this_property": ["r²SCAN single point (12 atoms, 81 k-points, spin-polarised): 12 s on 4 vCPUs (Intel Xeon).", "NumPy and SciPy, dipolar sum over the spin density: 9 s on 4 vCPUs (Intel Xeon).", "r²SCAN single point with force-theorem magnetic anisotropy, continued from the converged state (12 atoms, 81 k-points, 648-point k-mesh for the non-self-consistent bands, spin-polarised): 82 s on 4 vCPUs (Intel Xeon).", "Together these used 6.9 vCPU-minutes."]}}